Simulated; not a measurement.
{"formula": "Sc4In2O9", "space_group": "P-3c1", "property": "point defect", "of": {"defect": "In on Sc's site", "site": ["Sc", "4d", "1/3", "2/3", 0.3116]}, "method": {"name": "DD-RSH-CAM supercell at one k-point, with the atoms held where r²SCAN left them after a search in PBEsol, and corrected for its size", "program": "VASP 6.6.1, with our DFT code for the band gap and the permittivities, and pydefect 0.10.1 for the correction"}, "notes": ["An electron that might trap itself beside it wasn't sought.", "The remaining notes are on the crystal's structure and ground state.", "The gap in r²SCAN is typically 20 to 30% too narrow, by our tests."], "caution": "Some of these results are doubtful; see the notes after them.", "structure": {"cell": {"a": 5.382, "c": 14.412}, "sites": [["Sc", "4d", "1/3", "2/3", 0.022], ["Sc", "4d", "1/3", "2/3", 0.3116], ["In", "4c", 0, 0, 0.1426], ["O", "6f", 0.3069, 0, 0.25], ["O", "12g", 0.0339, 0.3764, 0.9177]], "relaxed_in": "r²SCAN", "starting_structure": "a calculated one from the Alexandria database"}, "values": {"stable_charges": null, "transition_levels": null}, "ground_state": {"method": "r²SCAN", "program": "our DFT code", "energy_above_hull_meV_per_atom": 45, "magnetic_order": "none"}, "notes_on_the_results": {"notes": ["Charges from +2 to −2 were calculated, in a supercell of 120 atoms whose images lie 10.8 Å apart. There, at one mean-value k-point, away from Γ, VASP relaxed 18 defect structures with PBEsol, and then, with r²SCAN, the best at each charge that the defect held. A relaxation stops, often at its first step in the second functional, once it is predicted to gain under 4 meV more in the first or 8 meV in the second, and that gain is counted. One that runs out of steps may have up to 50 meV left. The size correction (after Kumagai and Oba) uses a static permittivity of 15.8 to 17.3 by axis. Of two sites it is on the one that is lowest at a charge of 0, by 0.22 eV in PBEsol. Its other charges were started only there, and on another site its levels may differ.", "VASP then ran DD-RSH-CAM on six of the defect's structures and on the perfect cell, with the atoms held. Those are the states that were stable in r²SCAN or might become so, and the hybrid hasn't tested any other charge. The valence-band top is the perfect cell's highest level, moved by r²SCAN's step from its k-point to the true top, and the gap of 6.5 eV is DD-RSH-CAM's by our DFT code. DD-RSH-CAM's share of exact exchange falls from 100% at short range to 23% at long range, which is the inverse of the crystal's electronic permittivity, and is half way between at 0.3 Å.", "Its levels in DD-RSH-CAM aren't settled, since at a charge of −1 a carrier has a wide orbital, which in so small a cell gains up to 0.4 eV too much by exchange with itself.", "Counting from the valence-band top, the study from r²SCAN's energies, in HSE06's gap of 5.4 eV, has (+1/0) at 0.40 eV. That puts (+1/0) 5.03 eV below HSE06's conduction-band bottom. That study's energy at a charge of +1 isn't plain r²SCAN's, whose self-interaction tends to spread a carrier. The trapped hole's energy is taken from its orbital, as calculated in the same structure without that carrier. Not all of that study's levels are settled.", "These further numbers aren't settled. By DD-RSH-CAM's own states, at +2, +1, 0, −1 and −2, (+1/0) lies 1.11 eV above the valence-band top, and (0/−1) lies 0.01 eV below the conduction-band bottom. The energy of so spread an electron depends on the cell. At its one k-point, the perfect crystal's lowest empty level lies 0.45 eV above the conduction-band bottom, and the electron gains up to 0.36 eV by exchange with itself."], "on_the_method": {"known_error": "This sort of defect wasn't checked systematically, but donors' levels deeper than 0.1 eV were 0.4 eV from measured ones on average, and anion vacancies' 0.2 eV."}}, "run_times": {"this_property": ["Our DFT code, r²SCAN DFPT permittivity and Born charges with their ground state (30 atoms, 36 k-points, further k-points of its own for the field's response): 4 s on one H100 GPU.", "Our DFT code, RPA@r²SCAN dielectric matrix at one q-point with its ground state (30 atoms, 4 k-points, 1,508 empty bands, 150 eV screening cutoff): 43 s on 16 vCPUs (AMD EPYC).", "Our DFT code, DD-RSH-CAM single point (30 atoms, 36 k-points): 98 s on 16 vCPUs (AMD EPYC).", "Our DFT code, r²SCAN single point (30 atoms, 36 k-points): 14 s on 4 vCPUs (Intel Xeon).", "Our DFT code, HSE06 single point (30 atoms, 36 k-points): 87 s on 16 vCPUs (AMD EPYC).", "Our DFT code, r²SCAN single point with band energies (30 atoms, 72 k-points, bands at 4 k-points): 19 s on 4 vCPUs (AMD EPYC).", "Our DFT code, r²SCAN DFPT Γ-point phonons, permittivity and Born charges with their ground state (30 atoms, 36 k-points, further k-points of its own for the field's response): 64 s on 16 vCPUs (AMD EPYC).", "pydefect, finite-size charge corrections, 27 runs: 2 to 7 s each on 4 vCPUs, summing to 73 s.", "Its runs, timed or not, include those on the perfect crystal, and the semilocal search for the defect's structures."]}}